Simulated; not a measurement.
{"formula": "Ca2CoRuO6", "space_group": "P-1", "property": "band gap", "method": {"name": "HSE06, without phonons or spin–orbit coupling", "program": "dft", "known_error": "In our tests on 44 magnetic insulators of 3d metals, HSE06 missed the measured gap, mostly an edge of absorption, by 0.7 eV on average, and was usually too wide."}, "notes": ["Those differ slightly, which adds to the error of any difference between the runs, and can by itself fail a check.", "Whether the gap is direct is judged in the zone of the magnetic cell, which is 4 times as large as the crystal's primitive cell and folds its bands.", "An atomic sphere holds only a third to three quarters of a 4d or 5d ion's spin.", "The remaining notes are on the crystal's structure and ground state.", "A non-collinear magnetic order, of which none was calculated, may be lower.", "r²SCAN+U can choose the wrong magnetic order, or give one to a crystal that really has none."], "caution": "Some of these results are doubtful; see the notes after them.", "structure": {"cell": {"a": 5.36, "b": 5.391, "c": 5.386, "alpha": 119.05, "beta": 91.42, "gamma": 118.61}, "sites": [["Ca", "2i", 0.2639, 0.5177, 0.7645], ["Co", "1a", 0, 0, 0], ["Ru", "1f", 0.5, 0, 0.5], ["O", "2i", 0.1634, 0.9058, 0.6504], ["O", "2i", 0.3061, 0.512, 0.2047], ["O", "2i", 0.2996, 0.0031, 0.1968]], "relaxed_in": "r²SCAN+U (U = 2.3 eV on Co)", "starting_structure": "a calculated one from the Alexandria database"}, "values": {"band_gap_eV": 2.22, "gap_type": "indirect", "least_direct_gap_eV": 2.28, "sizes_of_the_largest_moments_within_atomic_spheres_μB": {"Co": 3.03, "Ru": 1.57, "O": 0.18}}, "ground_state": {"method": "r²SCAN+U", "program": "dft", "energy_above_hull_meV_per_atom": 35, "band_gap_eV": 0.97, "magnetic_order": "antiferromagnetic", "kind_of_order_is_decided_in_this_method": false}, "notes_on_the_results": {"notes": ["HSE06 can hold up moments and open a false gap in a compound of a 4d or 5d metal that is really a metal, as many ruthenates and molybdates are.", "The remaining notes are on the crystal's structure and ground state.", "Another structure of this formula, one built by analogy with a form of Ca₂FeRuO₆, in space group P2_1/c, lies below the crystal.", "In its magnetic order, a distortion shifts atoms by up to 0.05 Å, which is averaged out in the structure that is given.", "The ground state leaves out spin–orbit coupling, which is strong on Ru, and can change or remove the moments, and with them the order and any gap.", "In r²SCAN+U, a start with all its Co switched from high to low spin relaxes to about 67 meV per switched Co above the ground state, and to 51 in the best order found for the remaining spins. Any remaining spins were started parallel, so a start's first figure includes whatever that costs against their best order.", "In r²SCAN+U, a second search of the magnetic orders, which began from 0.1 μB on at least one Co, ends 5.1 meV per atom above the ground state. The balance between spin states depends strongly on the U, so the real crystal may be in another.", "A state with lower spins lies too close for these few starts to rule it out, so the kind of order isn't decided.", "Its competing phases had fewer starts in their searches, so one with Co may have a lower state too, which would raise the energy above the hull."]}, "run_times": {"this_property": ["HSE06 single point with band energies (40 atoms, 18 k-points, bands at 12 k-points, spin-polarised): 4.5 min on 32 vCPUs (Intel Xeon).", "PBEsol+U single point (40 atoms, 6 k-points, spin-polarised): 38 s on 4 vCPUs (Intel Xeon).", "PBEsol+U single point (40 atoms, 6 k-points, spin-polarised): 17 s on 16 vCPUs (Intel Xeon).", "PBEsol+U search for the lowest filling of the orbitals (40 atoms, 6 k-points, spin-polarised, light settings): 8.9 min on 4 vCPUs (Intel Xeon).", "HSE06 single point with band energies (40 atoms, 18 k-points, bands at 12 k-points, spin-polarised): 31 min on 32 vCPUs (Intel Xeon).", "Together these used 20 vCPU-hours."]}}